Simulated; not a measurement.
{"subject": "Diffusion of one Rh adatom on θ-TaN(0001), with a full layer of NH in the places of the next N", "series": ["Adatoms on θ-TaN(0001), with a full layer of NH in the places of the next N, in which the adatom changes"], "substrate": "The cell has Ta₄₈H₁₂N₄₈ and one adatom, in 10.15 × 10.15 Å at 120°, and is 26.4 Å high. The slab was cut from the bulk crystal, with 7 atomic layers, and Ta outermost on both sides before its top was covered. The lowest 3 are held at the bulk's places. Its lattice constants are r²SCAN+rVV10's. θ-TaN has the structure of WC, and isn't the usual hexagonal phase, ε. Barrier films are mostly cubic or amorphous. The full, ordered layer is an idealised ending. The clean slab was relaxed in each semilocal method, also from one random shake, which found nothing lower by over 0.02 eV.", "method": {"rev-vdW-DF2": "Plane-wave PAW in the DFT code, with a cutoff of 510 eV (the middle of a smooth one), 3 × 3 k-points centred on Γ, Gaussian smearing of 0.15 eV extrapolated to zero, and a dipole correction. Spin is collinear, with a free moment. Each site and saddle is converged to 0.03 eV/Å on DFT's own forces, and each saddle's DFT curvature along its path is negative or nearly zero, unless a doubt says otherwise. Forces had an SCF tolerance of 1e-6 eV an atom, which is looser than the default. Each energy had the default, and the program's search for lower electronic states. In a magnetic slab that search keeps the order of the slab's moments.", "r²SCAN+rVV10": "Converged in the same way in the same cell, with a cutoff of 510 eV. rev-vdW-DF2's points didn't give its barriers, so it had a search of its own, from those paths.", "RPBE": "Converged in the same way in the same cell, with a cutoff of 510 eV. rev-vdW-DF2's points didn't give its barriers, so it had a search of its own, from those paths.", "search": "The learned potential PET-MAD-S v1.6.0, corrected to this case's 80 rev-vdW-DF2 points, proposed the structures. From 6 unlike places it found 5 sites and traced 12 paths between sites. Exchange with the surface's atoms isn't covered. Every energy here is DFT's, but which sites a saddle joins, and the stability of each point in other directions, rest on that corrected potential. Two uncorrected potentials also relaxed starts on and between the surface's caps, and gave no new low site.", "left_out": "The energies have no zero-point or thermal part, and no spin–orbit coupling. The cell is neutral, and the surface has no defects but those named."}, "known_errors": ["Against 87 measured barriers on flat faces, mostly of metals, r²SCAN+rVV10's median error is 26% (0.08 eV), more often too high than too low, which misses our mark of 20%. Between cases that share an adatom or a substrate and differ by over 0.1 eV, it has the right order in 169 of 186 pairs, with a mean error of 47% of the mean difference. The measurements have errors too, and those of different laboratories sometimes differ severalfold. Only 9 of them aren't on metals (Ge(001), Si(001), TiO2(110), graphene), and there the median error is 31% (0.09 eV), or 26% in PBEsol.", "Against 26 measured adsorption energies of metal atoms, nearly all on metals, r²SCAN+rVV10's median error is 26% (0.53 eV; always guessing the measured median gives 15%), and it binds too strongly in 21. That misses our mark of 10%.", "A harder search from other starts, begun on another potential, was made for 19 random cases of this sort (4 slower ones, on the less symmetric faces above all, had not ended, and may do worse). It changed 1 of 18 barriers by over 0.03 eV (+0.12 eV), and 3 more had a value in only one of the searches. Rearranged structures are only met by chance, and it met one over 0.1 eV below the usual search's lowest in 4 of those cases. In one its lowest site was 0.1 eV (3%) lower.", "Thicker or wider slabs of this sort weren't tried with an adatom."], "meanings": "An adsorption energy is from the clean slab and the free atom, and is negative where the atom binds. A barrier for hopping is the highest saddle on the lowest route that was found from the adatom's lowest site to a copy of it, less that site's energy. A structure counts as rearranged, and not as a site, if an atom of the slab has left its place, or if the adatom lies over 2 Å below where it would touch the slab from above (by covalent radii). Hydrogen isn't counted in that height, and at a site the hydrogens may have turned, and one may have left its atom, by up to 4.2 Å.", "doubts": ["Some of these results are doubtful; see the notes after them."], "energies_eV": {"barrier for hopping, in the easiest direction": {"rev-vdW-DF2": 1.167}, "adsorption energy": {"rev-vdW-DF2": -2.761, "r²SCAN+rVV10": -2.462, "RPBE": -1.8}, "adsorption energy in the rearranged structure": {"rev-vdW-DF2": -3.325}}, "not_found": ["r²SCAN+rVV10 has no barrier for hopping in the easiest direction, as its search ended with no route whose site and highest saddle it had both matched to converged ones.", "RPBE has no barrier for hopping in the easiest direction, as it didn't converge on a saddle at the top of the path."], "agreement_between_methods": ["The adsorption energy spans 0.961 eV among these 3 methods, or 41% of their mean size.", "They agree on the sign of each energy that more than one of them gives."], "routes_in_rev-vdW-DF2": {"barrier for hopping, in the easiest direction": "Routes of this height span the whole plane. On the corrected potential one of them has 5 moves, of 0.5, 0.4, 0.4, 0.5 and 1.4 Å, and advances by (0.0, -2.9) Å."}, "sites_and_saddles_in_rev-vdW-DF2": {"lowest site": {"nearest_neighbours_A": "1 H at 1.58, 1 N at 1.88, 1 N at 2.43, 1 H at 2.44, 1 H at 2.46, 1 N at 2.78, 1 H at 2.91, 1 Ta at 2.95, 1 Ta at 3.10", "height_over_the_clean_slab's_outermost_atom_A": 0.41, "most_displaced_atom_of_the_slab": "H, by 1.42 Å, with its neighbours 1 Rh at 1.58 Å", "adatom's_Bader_charge_e": 0.32, "adatom's_Hirshfeld_moment_muB": 0.0, "change_in_the_work_function_eV": 0.58, "atoms_around_the_adatom_A": "Rh 0.00 0.00 0.00; H 1.08 -0.71 0.91; N 1.11 -0.17 -1.51; N -1.55 1.26 -1.38; H -1.66 -1.75 -0.42; H -1.76 1.67 -0.45; N -1.66 -1.69 -1.45; H 0.99 2.70 -0.42; Ta 0.10 1.27 -2.66; Ta 0.08 -1.62 -2.64; H 0.95 -3.04 -0.42; N 0.98 2.76 -1.44; N 0.97 -3.13 -1.43; Ta -2.43 -0.18 -2.67; H 3.45 1.24 -0.42; Ta 2.69 -0.18 -2.68; H 3.45 -1.60 -0.42; N 3.52 1.29 -1.43; N 3.51 -1.66 -1.43; H -4.13 -0.19 -0.40"}, "saddle of the hop": {"energy_over_the_lowest_site_eV": 1.167, "nearest_neighbours_A": "1 H at 1.70, 1 N at 1.96, 2 N at 2.25, 2 H at 2.36, 2 Ta at 2.80, 1 Ta at 3.06", "height_over_the_clean_slab's_outermost_atom_A": 0.1, "most_displaced_atom_of_the_slab": "H, by 0.51 Å", "adatom's_Bader_charge_e": 0.19, "adatom's_Hirshfeld_moment_muB": 0.0, "change_in_the_work_function_eV": 0.26, "adatom's_rough_share_of_the_motion_along_the_path": 0.22, "atoms_around_the_adatom_A": "Rh 0.00 0.00 0.00; H -0.85 1.46 0.15; N -0.79 1.37 -1.15; N 1.94 -0.28 -1.09; N -0.73 -1.82 -1.09; H -0.99 -2.14 -0.14; H 2.35 -0.21 -0.14; Ta 1.00 1.17 -2.34; Ta -1.51 -0.28 -2.34; Ta 1.00 -1.73 -2.32; H 1.82 2.66 -0.10; H -3.22 -0.25 -0.10; N 1.85 2.68 -1.12; N -3.24 -0.26 -1.12; H 1.86 -3.23 -0.08; N 1.85 -3.20 -1.10; Ta -1.57 2.72 -2.36; N -0.69 1.19 -3.84; H -0.70 4.12 -0.11; H -3.22 2.67 -0.11"}, "other site 1": {"energy_over_the_lowest_site_eV": -0.002, "nearest_neighbours_A": "1 H at 1.57, 1 N at 1.97, 1 N at 2.09, 1 N at 2.31, 1 H at 2.46, 1 H at 2.47, 1 Ta at 2.83, 1 Ta at 2.97, 1 H at 3.06, 1 Ta at 3.18", "height_over_the_clean_slab's_outermost_atom_A": 0.2, "most_displaced_atom_of_the_slab": "H, by 1.77 Å, with its neighbours 1 Rh at 1.57 Å", "adatom's_Bader_charge_e": 0.48, "adatom's_Hirshfeld_moment_muB": 0.0, "change_in_the_work_function_eV": 0.41, "atoms_around_the_adatom_A": "Rh 0.00 0.00 0.00; H -1.27 0.08 0.93; N -0.60 1.36 -1.30; N -0.51 -1.69 -1.13; N 1.98 -0.20 -1.16; H 2.44 -0.17 -0.24; H -0.85 -2.29 -0.36; Ta -1.39 -0.23 -2.46; Ta 1.12 1.24 -2.46; H -3.04 -0.19 -0.22; Ta 1.13 -1.69 -2.45; N -3.13 -0.21 -1.24; H 1.97 2.74 -0.20; N 1.97 2.74 -1.22; H 1.99 -3.16 -0.18; N 1.98 -3.15 -1.20; Ta -1.43 2.74 -2.43; H -3.08 2.71 -0.20; N -0.56 1.23 -3.97"}, "other site 2": {"energy_over_the_lowest_site_eV": 0.81, "nearest_neighbours_A": "1 N at 2.19, 2 N at 2.20, 3 H at 2.40, 1 Ta at 2.63", "height_over_the_clean_slab's_outermost_atom_A": 0.38, "most_displaced_atom_of_the_slab": "H, by 0.67 Å", "adatom's_Bader_charge_e": 0.29, "adatom's_Hirshfeld_moment_muB": 1.0, "cell's_moment_muB": 0.99, "change_in_the_work_function_eV": -0.05, "atoms_around_the_adatom_A": "Rh 0.00 0.00 0.00; N 0.88 1.52 -1.31; N -1.76 0.00 -1.31; N 0.88 -1.52 -1.31; H -2.35 0.00 -0.47; H 1.17 2.04 -0.47; H 1.18 -2.03 -0.47; Ta 0.00 0.00 -2.63; H -1.69 2.93 -0.37; H -1.69 -2.93 -0.37; H 3.39 0.00 -0.37; N -1.70 2.95 -1.40; N -1.70 -2.95 -1.40; N 3.41 0.00 -1.40; Ta -0.02 2.93 -2.64; Ta -2.52 1.48 -2.64; Ta 2.55 1.44 -2.64; Ta -2.52 -1.49 -2.64; Ta -0.02 -2.93 -2.64; Ta 2.55 -1.45 -2.64"}, "other site 3": {"energy_over_the_lowest_site_eV": 0.844, "nearest_neighbours_A": "2 N at 2.04, 1 H at 2.41, 2 H at 2.44, 1 N at 2.80, 1 H at 2.81, 1 Ta at 2.82", "height_over_the_clean_slab's_outermost_atom_A": 0.5, "most_displaced_atom_of_the_slab": "H, by 0.88 Å", "adatom's_Bader_charge_e": 0.24, "adatom's_Hirshfeld_moment_muB": 0.0, "change_in_the_work_function_eV": 0.02, "atoms_around_the_adatom_A": "Rh 0.00 0.00 0.00; N 0.37 1.44 -1.41; N 0.37 -1.44 -1.41; H -2.36 0.00 -0.50; H 0.29 -2.29 -0.81; H 0.29 2.29 -0.81; N -2.34 0.00 -1.53; H 2.76 0.00 -0.51; Ta -0.58 0.00 -2.76; N 2.85 0.00 -1.53; Ta 1.98 1.45 -2.76; Ta 1.98 -1.45 -2.76; H -2.30 2.93 -0.49; H -2.30 -2.93 -0.49; N -2.28 2.94 -1.51; N -2.28 -2.94 -1.51; Ta -0.60 -2.94 -2.77; Ta -0.60 2.94 -2.77; H 2.84 -2.90 -0.50; H 2.84 2.90 -0.50"}, "rearranged structure": {"energy_over_the_lowest_site_eV": -0.565, "nearest_neighbours_A": "1 H at 1.56, 1 H at 1.60, 1 N at 1.97, 1 N at 2.10, 1 N at 2.36, 1 H at 2.44, 1 Ta at 2.80, 1 H at 3.00, 1 Ta at 3.05, 1 Ta at 3.09", "height_over_the_clean_slab's_outermost_atom_A": 0.19, "most_displaced_atom_of_the_slab": "H, by 2.09 Å, with its neighbours 1 Rh at 1.56 Å", "adatom's_Bader_charge_e": 0.56, "adatom's_Hirshfeld_moment_muB": 0.0, "change_in_the_work_function_eV": 0.92, "atoms_around_the_adatom_A": "Rh 0.00 0.00 0.00; H 0.65 -1.04 0.97; H 0.64 0.89 1.17; N 1.49 0.27 -1.26; N -1.08 -1.30 -1.25; N -1.10 1.73 -1.17; H -1.28 2.06 -0.22; Ta 0.61 -1.21 -2.45; H 1.42 -2.64 -0.22; Ta 0.61 1.71 -2.46; Ta -1.89 0.24 -2.43; N 1.48 -2.73 -1.24; H 1.43 3.10 -0.19; H -3.61 0.24 -0.18; N 1.46 3.18 -1.21; N -3.62 0.24 -1.20; Ta 3.16 0.24 -2.41; Ta -1.92 -2.69 -2.42; H 3.99 -1.22 -0.18"}}, "in_the_other_searches": {"r²SCAN+rVV10": {"lowest site": {"nearest_neighbours_A": "1 H at 1.58, 1 N at 1.93, 1 N at 2.33, 1 N at 2.34, 1 H at 2.40, 1 H at 2.42, 1 Ta at 2.97, 1 Ta at 2.98, 1 H at 3.12, 1 H at 3.18, 1 Ta at 3.32", "size_of_the_adatom's_moment_muB": 1.22}}, "RPBE": {"lowest site": {"nearest_neighbours_A": "1 H at 1.58, 1 N at 1.87, 1 H at 2.48, 1 H at 2.76, 1 H at 2.86, 1 N at 2.95, 1 N at 3.06, 1 Ta at 3.18", "size_of_the_adatom's_moment_muB": 0.0}}}, "clean_surface": {"work_function_eV": {"rev-vdW-DF2": 3.18, "r²SCAN+rVV10": 2.89, "RPBE": 2.87}, "top_layer's_d_band_centre_from_the_Fermi_level_eV": {"rev-vdW-DF2": {"Ta": 2.07}}, "largest_Hirshfeld_moment_of_an_atom_muB": {"rev-vdW-DF2": 0.0, "r²SCAN+rVV10": 0.32, "RPBE": 0.0}}, "free_atom": {"moment_muB": {"rev-vdW-DF2": 3.0, "r²SCAN+rVV10": 3.0, "RPBE": 3.0}}, "notes_on_the_results": {"doubts": ["RPBE converged on a lower minimum than the one given, which the search's last paths don't include, so it may have missed a lower site.", "The search met a structure in which the atom has gone beneath the surface, or displaced or reacted with its atoms, and which is 0.56 eV lower in rev-vdW-DF2, 0.49 eV lower in r²SCAN+rVV10 and 0.48 eV lower in RPBE. So any barriers are those of a metastable adatom, and the barrier to that structure, which wasn't calculated, may be lower.", "In rev-vdW-DF2 and RPBE a path between sites that is lower than the hop leads down into a rearranged structure, on the corrected potential. It wasn't counted as a hop, so the atom may well sink or react before it hops, and no rates are given.", "At the lowest site one N–H bond has gone from 1.02 to 2.48 Å, with that H 1.58 Å from the adatom. So the adsorption energy includes a partial or whole reaction with the surface, and a hop may break and remake such bonds. Routes on which the atom carries that H away weren't counted, and may be far easier.", "For the lowest site, rearranged structure and clean slab, the program warned in r²SCAN+rVV10 that a lower magnetic order may exist.", "For the rearranged structure, the program warned in r²SCAN+rVV10 that it couldn't confirm the electronic state as the lowest.", "The methods give the adatom unlike spins at its lowest site, with 0.0 μB in rev-vdW-DF2, 1.2 μB in r²SCAN+rVV10 and 0.0 μB in RPBE.", "The clean slab is magnetic in r²SCAN+rVV10 (up to 0.32 μB on an atom), but not in rev-vdW-DF2 and RPBE. That magnetism may be an error of the functional, which its values then carry."]}, "run_times": ["r²SCAN+rVV10 relaxation of a clean slab (108 atoms): 7,607 s on 16 vCPUs (AMD EPYC).", "rev-vdW-DF2 relaxation of a clean slab, 2 runs (108 atoms): 105 to 492 s each on 16 vCPUs (AMD EPYC).", "search for sites and paths on the learned potential PET-MAD-S v1.6.0 (109 atoms): 251 s on 8 vCPUs (Intel Xeon).", "rev-vdW-DF2 single points that steer the search in the DFT code, 11 runs (109 atoms): 187 to 617 s each on 16 vCPUs (AMD EPYC, AMD EPYC 9755, Intel Xeon, Intel Xeon 6975P-C).", "search for sites and paths on the learned potential PET-MAD-S v1.6.0, corrected to the DFT points so far, 17 runs (109 atoms): 469 to 2,489 s each on 8 vCPUs (AMD EPYC, Intel Xeon).", "rev-vdW-DF2 points that settle a minimum, and its search for lower states, in the DFT code, 6 runs (109 atoms): 1,223 to 3,762 s each on 16 vCPUs (Intel Xeon, Intel Xeon 6975P-C).", "rev-vdW-DF2 points that settle a saddle, and its search for lower states, in the DFT code, 6 runs (109 atoms): 855 to 3,333 s each on 16 vCPUs (AMD EPYC, Intel Xeon, Intel Xeon Platinum 8375C).", "search for sites between the caps, on the learned potential PET-MAD-S v1.6.0 (109 atoms): 87 s on 16 vCPUs (AMD EPYC).", "search for sites between the caps, on the learned potential PET-OMat-S v1.0.0 (109 atoms): 48 s on 16 vCPUs (Intel Xeon).", "rev-vdW-DF2 single point of a clean slab, with the search for lower states, in the DFT code (108 atoms): 520 s on 16 vCPUs (AMD EPYC).", "rev-vdW-DF2 states of a free atom in the DFT code (1 atoms): 38 s on 8 vCPUs (AMD EPYC).", "r²SCAN+rVV10 single point of a clean slab, with the search for lower states, in the DFT code (108 atoms): 3,255 s on 16 vCPUs (AMD EPYC).", "r²SCAN+rVV10 states of a free atom in the DFT code (1 atoms): 51 s on 8 vCPUs (AMD EPYC).", "r²SCAN+rVV10 points that settle a minimum, and its search for lower states, in the DFT code, 4 runs (109 atoms): 3,022 to 7,669 s each on 32 vCPUs (AMD EPYC, AMD EPYC 9755, Intel Xeon).", "r²SCAN+rVV10 points that settle a saddle, and its search for lower states, in the DFT code (109 atoms): 12,910 s on 32 vCPUs (Intel Xeon).", "r²SCAN+rVV10 single points that steer the search in the DFT code, 22 runs (109 atoms): 798 to 6,521 s each on 16 vCPUs (AMD EPYC, AMD EPYC 9755, Intel Xeon, Intel Xeon 6975P-C, Intel Xeon Platinum 8175M, Intel Xeon Platinum 8488C).", "r²SCAN+rVV10 points that settle a saddle, and its search for lower states, in the DFT code, 5 runs (109 atoms): 2,913 to 9,686 s each on 16 vCPUs (AMD EPYC 9755, Intel Xeon, Intel Xeon 6975P-C).", "r²SCAN+rVV10 points that settle a minimum, and its search for lower states, in the DFT code, 6 runs (109 atoms): 5,235 to 11,492 s each on 16 vCPUs (AMD EPYC, AMD EPYC 9755, Intel Xeon 6975P-C).", "search for sites and paths on the learned potential PET-MAD-S v1.6.0, corrected to the DFT points so far, 14 runs (109 atoms): 680 to 2,369 s each on 16 vCPUs (AMD EPYC, Intel Xeon).", "r²SCAN+rVV10 points that settle a saddle, and its search for lower states, in the DFT code (109 atoms): 570 s on one H100.", "RPBE relaxation of a clean slab, 2 runs (108 atoms): 105 to 1,161 s each on 16 vCPUs (AMD EPYC).", "RPBE single point of a clean slab, with the search for lower states, in the DFT code (108 atoms): 1,010 s on 16 vCPUs (AMD EPYC).", "RPBE states of a free atom in the DFT code (1 atoms): 24 s on 8 vCPUs (AMD EPYC).", "RPBE points that settle a minimum, and its search for lower states, in the DFT code, 10 runs (109 atoms): 1,369 to 7,564 s each on 16 vCPUs (AMD EPYC, AMD EPYC 9755, Intel Xeon).", "RPBE points that settle a saddle, and its search for lower states, in the DFT code, 10 runs (109 atoms): 1,230 to 6,356 s each on 16 vCPUs (AMD EPYC, AMD EPYC 9755, Intel Xeon, Intel Xeon 6975P-C).", "RPBE single points that steer the search in the DFT code, 13 runs (109 atoms): 172 to 666 s each on 16 vCPUs (AMD EPYC, AMD EPYC 9755, Intel Xeon, Intel Xeon 6975P-C, Intel Xeon Platinum 8375C).", "rev-vdW-DF2 points that settle a minimum, and its search for lower states, in the DFT code (109 atoms): 110 s on one H100.", "r²SCAN+rVV10 points that settle a minimum, and its search for lower states, in the DFT code (109 atoms): 228 s on one H100."]}